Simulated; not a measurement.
{"material": "amorphous Y₂O₃", "defect": "Au in place of Y", "method": "These results are calculated by density functional theory, in the hybrid HSE06 unless a key names another functional. The film is modelled by 6 periodic cells, with no surface, which were chosen from 12 for a low energy and a wide gap. First the learned potential PET-MAD-S 1.6 quenched them from the melt at about 600 K/ps, with springs to keep hot anions from pairing. r²SCAN then aged each by keeping whichever of over 100 local disturbances lowered it, and r²SCAN+rVV10 relaxed it to zero stress. Plain r²SCAN then relaxed its atoms once more. Each site is a random Y atom of a cell. The film only relaxes about the defect, and isn't melted or annealed with it, so an impurity that was there during growth may be bonded otherwise. Our plane-wave PAW DFT code relaxed each charge at fixed volume and spin, first in r²SCAN (500 eV) from distorted starts and from the neighbouring charges' structures, and then in HSE06 (450 eV) from the best of those, at the k-point (¼, ¼, ¼), with Γ too for the band edges. Spin–orbit coupling and zero-point motion are left out. Charged cells have Kumagai and Oba's correction, and vertical levels that of Gake et al., both in our own code, with the film's dielectric constants from perturbation theory in r²SCAN, at Γ in one to three of its cells.", "known_error": "In our tests, mostly on vacancies, H and main-group guests in oxides and nitrides, a site's thermodynamic level in HSE06 moved by 0.05 eV in VASP at the same structures (root mean square), by 0.2 in a cell four times as large, and by 0.2 with 60% more starts, which moved a mean of six sites by 0.1. Most hardly moved, and a few by 1 eV or more. Those starts moved HSE06's vertical levels by 0.4 eV, and formation energies in both HSE06 and r²SCAN by 0.2, apart from two sites in Si₃N₄. Where we compared them, HSE06's gaps of such cells lay from about 1.5 eV under measured ones (SiO₂ and AlN) to about 1 over (Nb₂O₅), so whether a level near an edge is in a real film's gap isn't settled.", "check_against_measurements": "In HSE06, eleven vertical levels in amorphous oxides were 0.9 eV from measured absorption, photoemission and detrapping energies (root mean square), which misses our bar of 0.6, though an absorption also has the attraction that these leave out. The error in a change was 1.2 eV, against 2.1 for predicting none. HSE06's thermodynamic levels in two silicate glasses failed against redox potentials in melts: under 80% of pairs were in order, and changes were worse than predicting none. A melt compensates each charge and these cells don't, and the errors follow the defect's charge, by about 1 eV for each unit.", "definitions": "A level is the Fermi level at which two relaxed charges are equal in energy, whatever barrier lies between them. A vertical level keeps the atoms of its first charge, and has no attraction between electron and hole. Each method's edges are its own highest filled and lowest empty levels of the same cell with nothing added. They can be tail states, and they and the film's own traps can lie on the miscoordinated atoms that a fast quench leaves. U is the level at which a charge gains an electron less that at which it loses one. It is given only at sites where every carrier is on or beside the defect, and the spin on the Au changes in both steps with no bond between anions made or broken, so its mean needn't be the difference of the mean levels. A carrier counts as spread if under about half of it lies in a sphere of 15 atoms' volume. So small a cell can't hold a shallow, hydrogen-like state. A state with no unpaired electron is spin-restricted. Each method has its own state of each charge, which is the lowest that it found, except that one with a spread carrier has to be 0.7 eV lower to count, and one with a carrier trapped elsewhere 0.5 eV. Charges that weren't tried can be lower, as the film itself can trap further carriers. A bond is any contact within 0.45 Å of the covalent radii's sum that no third atom bridges at over 80°. Formation energies have the Fermi level at the method's own valence edge, and exchange atoms with fcc Au and hcp Y. They leave out what the glass itself gained, where undoing the defect shows a gain. If the Au held all the change, its formal valence would be the charge plus 3. An atom's spin or share is that in its Voronoi cell.", "charges_tried": ["+1", "0", "−1", "−2"], "site": "4 of 6", "place_angstrom": [9.22, 10.59, 7.34], "bonds_of_the_Y_that_was_there_in_r2scan": "O at 2.15, O at 2.19, O at 2.25, O at 2.28, O at 2.31 Å", "the_host_cells_atoms_by_number_of_bonds_in_r2scan": {"O": {"3": 7, "4": 48, "5": 8}, "Y": {"5": 6, "6": 29, "7": 7}}, "structure_before_relaxing_made_from_the_r2scan_host": {"lattice_angstrom": [[11.594, -0.158, -0.03], [-0.158, 11.712, -0.091], [-0.03, -0.091, 11.628]], "positions_angstrom": {"O1": [4.39, 6.68, 3.9], "O2": [10.88, 5.79, 2.07], "O3": [1.93, 5.05, 7.48], "O4": [9.68, 0.1, 11.37], "O5": [0.72, 8.98, 9.62], "O6": [5.37, 1.79, 9.56], "O7": [0.29, 10.9, 3.52], "O8": [0.18, 8.76, 1.19], "O9": [7.73, 2.77, 11.01], "O10": [10.01, 2.57, 5.03], "O11": [1.14, 5.57, 4.32], "O12": [6.66, 1.87, 1.87], "O13": [0.48, 2.6, 2.66], "O14": [7.68, 0.02, 6.76], "O15": [8.54, 6.79, 9.41], "O16": [3.58, 3.66, 2.06], "O17": [2.38, 5.71, 10.26], "O18": [1.54, 11.53, 9.18], "O19": [6.56, 8.72, 9.88], "O20": [8.72, 8.84, 0.97], "O21": [1.76, 1.7, 5.58], "O22": [1.97, 10.77, 6.44], "O23": [4.76, 10.24, 6.23], "O24": [10.82, 11.15, 5.95], "O25": [6.28, 10.77, 0.53], "O26": [9.21, 3.2, 2.23], "O27": [9.63, 9.56, 9.36], "O28": [0.84, 0.33, 0.73], "O29": [6.23, 0.5, 4.26], "O30": [7.48, 0.05, 9.66], "O31": [5.68, 4.64, 11.5], "O32": [7.42, 6.74, 3.65], "O33": [5.56, 7.8, 0.81], "O34": [5.82, 6.02, 9.13], "O35": [4.19, 10.88, 9.27], "O36": [10.77, 8.25, 3.87], "O37": [3.43, 8.11, 9.63], "O38": [5.31, 9.52, 3.33], "O39": [3.22, 0.29, 3.03], "O40": [2.27, 8.83, 3.68], "O41": [8.28, 9.53, 3.79], "O42": [7.39, 3.72, 4.83], "O43": [11.19, 6.35, 10.61], "O44": [7.76, 6.03, 6.47], "O45": [10.81, 8.04, 6.69], "O46": [4.17, 4.03, 8.59], "O47": [10.67, 3.0, 10.52], "O48": [2.32, 2.97, 11.19], "O49": [10.62, 0.36, 8.65], "O50": [9.75, 0.49, 2.88], "O51": [7.94, 8.93, 6.53], "O52": [10.19, 5.5, 5.2], "O53": [8.29, 3.45, 8.44], "O54": [8.42, 5.64, 0.22], "O55": [2.51, 6.45, 1.53], "O56": [10.79, 5.18, 8.13], "O57": [5.07, 7.06, 6.66], "O58": [4.27, 4.22, 5.29], "O59": [1.73, 2.42, 8.47], "O60": [4.15, 0.89, 0.37], "O61": [2.11, 7.94, 6.68], "O62": [3.02, 9.3, 0.65], "O63": [4.23, 1.31, 7.05], "Y64": [3.68, 6.21, 8.37], "Y65": [5.33, 0.02, 2.38], "Y66": [9.11, 1.6, 9.6], "Y67": [3.55, 0.23, 5.35], "Y68": [3.92, 8.02, 2.21], "Y69": [0.77, 7.26, 2.89], "Y70": [1.0, 4.16, 9.49], "Y71": [4.72, 9.48, 10.86], "Y72": [3.13, 3.23, 6.86], "Y73": [3.54, 4.79, 0.21], "Y74": [6.14, 3.82, 9.36], "Y75": [6.92, 7.51, 7.88], "Y76": [3.85, 8.34, 5.41], "Y77": [7.03, 8.42, 2.4], "Y78": [6.1, 5.54, 5.08], "Y79": [0.47, 6.19, 6.41], "Y80": [2.49, 9.68, 8.36], "Y81": [11.37, 10.82, 10.29], "Y82": [10.52, 1.73, 1.11], "Y83": [9.99, 10.01, 2.58], "Y84": [6.73, 6.69, 10.93], "Y85": [9.45, 4.77, 9.9], "Y86": [1.67, 7.62, 11.09], "Y87": [0.85, 0.73, 7.45], "Y88": [3.23, 1.34, 9.87], "Y89": [10.04, 7.06, 0.66], "Y90": [11.47, 1.03, 4.34], "Y91": [8.06, 10.09, 10.83], "Y92": [10.78, 4.19, 3.5], "Y93": [8.01, 1.88, 3.8], "Y94": [0.48, 9.55, 5.36], "Y95": [1.67, 10.49, 1.93], "Y96": [2.44, 1.93, 1.51], "Y97": [6.29, 1.05, 11.37], "Y98": [8.94, 4.13, 6.38], "Y99": [6.71, 10.37, 5.14], "Y100": [7.39, 3.91, 1.21], "Y101": [3.11, 4.91, 3.69], "Y102": [10.52, 7.62, 8.84], "Y103": [9.03, 7.47, 5.1], "Y104": [5.82, 0.15, 8.03], "Au105": [9.22, 10.59, 7.34]}}, "gap_in_hse06_ev": 5.15, "gap_in_r2scan_ev": 4.18, "levels": [{"charges": "+1/0", "above_valence_edge_in_hse06_ev": 0.91, "below_conduction_edge_in_hse06_ev": 4.24, "above_valence_edge_in_r2scan_ev": 0.35, "notes_on_hse06": ["Here a carrier lies mainly on the film's atoms beyond the defect's first neighbours at charge +1, in a trap that the film has anyway or that the defect made."]}, {"charges": "0/−1", "above_valence_edge_in_hse06_ev": 2.84, "below_conduction_edge_in_hse06_ev": 2.31, "above_valence_edge_in_r2scan_ev": 2.0}, {"charges": "−1/−2", "above_valence_edge_in_hse06_ev": 2.14, "below_conduction_edge_in_hse06_ev": 3.01, "above_valence_edge_in_r2scan_ev": 1.44}, {"charges": "0/−2", "above_valence_edge_in_hse06_ev": 2.49, "below_conduction_edge_in_hse06_ev": 2.66, "above_valence_edge_in_r2scan_ev": 1.72}], "vertical_levels": [{"from_charge": "0", "to_charge": "−1", "above_valence_edge_in_hse06_ev": 4.72, "below_conduction_edge_in_hse06_ev": 0.43}, {"from_charge": "−1", "to_charge": "0", "above_valence_edge_in_hse06_ev": 0.45, "below_conduction_edge_in_hse06_ev": 4.7}, {"from_charge": "−1", "to_charge": "−2", "above_valence_edge_in_hse06_ev": 3.42, "below_conduction_edge_in_hse06_ev": 1.73}, {"from_charge": "−2", "to_charge": "−1", "above_valence_edge_in_hse06_ev": 0.97, "below_conduction_edge_in_hse06_ev": 4.19}], "u_by_charge_in_hse06_ev": {"−1": -0.7}, "states_in_hse06": [{"charge": "+1", "unpaired_electrons": 1, "carriers": "some trapped elsewhere in the film", "lowest_of_the_charges_tried_at_fermi_levels": "below 0.91 eV", "formation_energy_in_r2scan_ev": 8.8, "correction_included_in_hse06_ev": 0.1, "bonds_of_the_added_Au": "O at 1.97, O at 1.98, O at 1.99, O at 2.02 Å", "atoms_with_most_spin": [{"atom": "O46", "spin": 0.7, "from_the_added_atom_angstrom": 6.9, "bonds": "Y at 2.32, Y at 2.39, Y at 2.42, Y at 2.59 Å"}, {"atom": "O58", "spin": 0.17, "from_the_added_atom_angstrom": 7.5, "bonds": "Y at 2.08, Y at 2.16, Y at 2.33 Å"}, {"atom": "O34", "spin": 0.12, "from_the_added_atom_angstrom": 6.2, "bonds": "Y at 2.15, Y at 2.25, Y at 2.29, Y at 2.29 Å"}], "other_minima": [{"uncorrected_energy_over_this_in_hse06_ev": 0.64, "unpaired_electrons": 1, "carriers": "on or beside the defect"}, {"uncorrected_energy_over_this_in_hse06_ev": 0.67, "unpaired_electrons": 1, "carriers": "on or beside the defect"}, {"uncorrected_energy_over_this_in_hse06_ev": 0.85, "unpaired_electrons": 1, "carriers": "on or beside the defect"}], "unpaired_electrons_tried_in_either_method": [1, 3], "starts": {"HSE06": 4, "r²SCAN": 20}, "largest_force_ev_per_angstrom": 0.04, "relaxed_positions_of_atoms_that_moved_over_0.15_angstrom": {"O2": [10.77, 6.02, 1.9], "O3": [2.07, 4.95, 7.52], "O4": [9.87, 0.12, 11.12], "O5": [0.82, 8.87, 9.69], "O6": [5.08, 1.99, 9.52], "O7": [0.24, 10.92, 3.97], "O8": [0.08, 9.04, 1.26], "O9": [7.64, 2.8, 10.87], "O10": [10.01, 2.57, 4.82], "O11": [1.06, 5.58, 4.19], "O14": [7.55, -0.09, 6.93], "O15": [8.61, 6.76, 9.27], "O17": [2.53, 5.59, 10.14], "O18": [1.29, 11.5, 9.41], "O20": [8.62, 8.92, 1.21], "O21": [1.65, 1.68, 5.72], "O22": [1.87, 10.78, 6.59], "O24": [10.97, 10.06, 7.42], "O26": [9.25, 3.19, 2.01], "O27": [9.84, 9.09, 10.43], "O28": [0.9, 0.33, 1.01], "O29": [6.66, 0.35, 4.09], "O30": [7.34, 0.15, 9.77], "O32": [7.42, 6.6, 3.78], "O36": [10.83, 8.24, 4.02], "O41": [8.29, 9.34, 3.98], "O43": [11.24, 6.31, 10.38], "O45": [10.98, 7.47, 6.65], "O46": [4.99, 4.51, 7.4], "O49": [10.13, 0.81, 7.7], "O50": [9.86, 0.48, 2.77], "O51": [8.26, 8.98, 6.78], "O52": [10.13, 5.33, 5.09], "O56": [10.86, 4.59, 7.97], "O57": [5.2, 7.24, 6.63], "O58": [4.14, 4.1, 5.19], "O59": [1.86, 2.32, 8.54], "O61": [2.33, 7.98, 6.82], "O63": [4.35, 1.33, 6.84], "Y64": [3.66, 6.39, 8.17], "Y67": [3.38, 0.15, 5.42], "Y77": [7.03, 8.26, 2.55], "Y78": [6.07, 5.41, 5.22], "Y79": [0.37, 5.77, 6.38], "Y81": [11.52, 10.44, 10.86], "Y82": [10.63, 1.73, 0.95], "Y83": [9.97, 9.97, 2.8], "Y85": [9.53, 4.8, 9.77], "Y86": [1.76, 7.45, 11.01], "Y87": [0.71, 0.64, 7.62], "Y88": [3.05, 1.2, 10.09], "Y89": [9.98, 7.34, 0.36], "Y90": [11.55, 1.22, 4.19], "Y91": [8.04, 10.18, 10.95], "Y92": [10.7, 4.31, 3.26], "Y93": [8.1, 1.92, 3.62], "Y94": [0.5, 9.28, 5.66], "Y95": [1.68, 10.48, 2.24], "Y97": [6.15, 1.17, 11.33], "Y98": [8.93, 3.96, 6.32], "Y100": [7.44, 3.96, 1.06], "Y102": [10.52, 7.92, 8.75], "Y103": [9.08, 7.32, 5.15], "Au105": [9.14, 10.77, 7.16]}}, {"charge": "0", "unpaired_electrons": 0, "carriers": "on or beside the defect", "lowest_of_the_charges_tried_at_fermi_levels": "above 0.91 eV and below 2.49 eV", "formation_energy_in_r2scan_ev": 9.15, "bonds_of_the_added_Au": "O at 1.97, O at 1.98, O at 1.99, O at 2.03 Å", "unpaired_electrons_tried_in_either_method": [0, 2], "starts": {"HSE06": 1, "r²SCAN": 22}, "largest_force_ev_per_angstrom": 0.022, "relaxed_positions_of_atoms_that_moved_over_0.15_angstrom": {"O2": [10.79, 6.01, 1.88], "O4": [9.9, 0.13, 11.1], "O5": [0.83, 8.88, 9.68], "O6": [5.16, 1.87, 9.58], "O7": [0.22, 10.91, 3.95], "O8": [0.09, 9.03, 1.26], "O10": [10.01, 2.57, 4.81], "O11": [1.05, 5.58, 4.18], "O14": [7.53, -0.07, 6.9], "O15": [8.63, 6.81, 9.23], "O17": [2.47, 5.59, 10.18], "O18": [1.33, 11.49, 9.4], "O20": [8.63, 8.91, 1.19], "O21": [1.61, 1.62, 5.7], "O22": [1.85, 10.77, 6.6], "O24": [10.94, 10.06, 7.42], "O26": [9.26, 3.19, 2.02], "O27": [9.86, 9.1, 10.44], "O28": [0.89, 0.32, 1.02], "O29": [6.63, 0.36, 4.1], "O30": [7.38, 0.13, 9.78], "O41": [8.28, 9.37, 3.96], "O43": [11.23, 6.33, 10.36], "O45": [10.89, 7.49, 6.63], "O46": [4.46, 4.18, 8.13], "O49": [10.12, 0.81, 7.69], "O50": [9.85, 0.48, 2.74], "O51": [8.2, 9.01, 6.74], "O52": [10.1, 5.35, 5.06], "O54": [8.44, 5.74, 0.1], "O56": [10.79, 4.6, 7.93], "O58": [4.16, 4.19, 5.18], "O59": [1.83, 2.31, 8.52], "O63": [4.33, 1.29, 6.85], "Y67": [3.35, 0.14, 5.43], "Y77": [7.02, 8.31, 2.52], "Y79": [0.35, 5.81, 6.36], "Y81": [11.54, 10.45, 10.84], "Y82": [10.62, 1.74, 0.94], "Y83": [9.97, 9.97, 2.78], "Y85": [9.5, 4.82, 9.73], "Y86": [1.76, 7.46, 11.01], "Y87": [0.71, 0.64, 7.61], "Y88": [3.09, 1.22, 10.05], "Y89": [10.01, 7.33, 0.35], "Y90": [11.54, 1.22, 4.18], "Y91": [8.06, 10.18, 10.94], "Y92": [10.7, 4.31, 3.26], "Y93": [8.09, 1.92, 3.62], "Y94": [0.48, 9.28, 5.67], "Y95": [1.68, 10.48, 2.24], "Y98": [8.92, 3.97, 6.31], "Y100": [7.45, 3.97, 1.07], "Y102": [10.53, 7.93, 8.74], "Au105": [9.11, 10.78, 7.15]}}, {"charge": "−1", "unpaired_electrons": 1, "carriers": "on or beside the defect", "formation_energy_in_r2scan_ev": 11.15, "correction_included_in_hse06_ev": 0.07, "bonds_of_the_added_Au": "O at 2.04, O at 2.07, O at 2.20, Y at 3.44, Y at 3.56 Å", "atoms_with_most_spin": [{"atom": "Au105", "spin": 0.43}, {"atom": "O14", "spin": 0.37, "from_the_added_atom_angstrom": 2.2, "bonds": "Au at 2.20, Y at 2.21, Y at 2.23 Å"}], "other_minima": [{"uncorrected_energy_over_this_in_hse06_ev": 0.28, "unpaired_electrons": 1}], "unpaired_electrons_tried_in_either_method": [1], "starts": {"HSE06": 4, "r²SCAN": 20}, "largest_force_ev_per_angstrom": 0.028, "relaxed_positions_of_atoms_that_moved_over_0.15_angstrom": {"O2": [10.8, 5.95, 1.99], "O6": [5.18, 1.86, 9.59], "O14": [7.64, 0.05, 6.96], "O20": [8.62, 8.89, 1.16], "O24": [10.92, 11.31, 5.84], "O27": [9.83, 9.01, 10.35], "O29": [6.52, 0.46, 4.2], "O30": [7.33, 0.1, 9.81], "O45": [10.94, 7.91, 6.67], "O46": [4.43, 4.15, 8.15], "O47": [10.67, 2.89, 10.39], "O49": [10.49, 0.01, 8.66], "O61": [2.34, 7.77, 6.83], "O63": [4.34, 1.29, 6.87], "Y66": [9.04, 1.47, 9.52], "Y81": [11.35, 10.64, 10.42], "Y88": [3.09, 1.21, 10.03], "Y89": [10.03, 7.28, 0.46], "Y94": [0.35, 9.65, 5.36], "Au105": [9.09, 10.42, 7.55]}}, {"charge": "−2", "unpaired_electrons": 0, "carriers": "on or beside the defect", "lowest_of_the_charges_tried_at_fermi_levels": "above 2.49 eV", "formation_energy_in_r2scan_ev": 12.59, "correction_included_in_hse06_ev": 0.31, "bonds_of_the_added_Au": "O at 2.05, O at 2.07, Y at 3.13, Y at 3.46 Å", "other_minima": [{"uncorrected_energy_over_this_in_hse06_ev": 0.3, "unpaired_electrons": 0}], "unpaired_electrons_tried_in_either_method": [0, 2], "starts": {"HSE06": 2, "r²SCAN": 16}, "largest_force_ev_per_angstrom": 0.03, "relaxed_positions_of_atoms_that_moved_over_0.15_angstrom": {"O2": [10.8, 5.94, 1.99], "O6": [5.16, 1.92, 9.62], "O14": [7.53, 0.31, 6.97], "O20": [8.59, 8.88, 1.22], "O24": [10.93, 11.33, 5.83], "O27": [9.89, 8.99, 10.51], "O29": [6.52, 0.45, 4.16], "O30": [7.31, 0.09, 9.85], "O41": [8.24, 9.52, 3.97], "O45": [11.0, 7.86, 6.65], "O46": [4.52, 4.2, 8.05], "O47": [10.66, 2.89, 10.4], "O49": [10.56, 0.04, 8.71], "O51": [8.08, 8.93, 6.72], "O56": [10.8, 5.0, 8.05], "O58": [4.2, 4.2, 5.15], "O61": [2.4, 7.78, 6.85], "Y66": [9.0, 1.44, 9.46], "Y77": [6.96, 8.41, 2.6], "Y81": [11.35, 10.67, 10.41], "Y83": [9.87, 10.05, 2.68], "Y88": [3.1, 1.21, 10.03], "Y89": [10.03, 7.29, 0.46], "Y94": [0.35, 9.65, 5.36], "Y99": [6.92, 10.57, 5.42], "Au105": [9.23, 10.31, 7.7]}}]}